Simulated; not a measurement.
{"formula": "CaPdBi", "space_group": "Pnma", "property": "electric field gradients and quadrupole couplings", "method": {"name": "r²SCAN", "program": "our DFT code", "known_error": "In our tests on 74 crystals, 83 quadrupole couplings of various elements lay typically 10% from the measured ones, and within 25% four times in five, though small ones can be far off."}, "notes": ["The gradients are for atoms at rest. Vzz is the tensor's principal value of largest size. A coupling is the size of eQVzz/h, for the isotope's tabulated quadrupole moment Q (Stone, IAEA, INDC(NDS)-0833, 2021, and for Bi arXiv:2503.19488). The gradients are calculated with harder PAW data than usual, which can change the gradients at elements other than Bi by about a tenth.", "Spin–orbit coupling is left out, which can move the gradients at and beside Bi. In our tests it moved some heavy elements' by next to nothing, and Bi's in Bi₂Se₃ by over half.", "The gradient at Pd is what is left of large parts that cancel. In our repeats of gradients over 0.3 × 10²¹ V/m² that passed our other checks, our DFT code's and VASP's sizes differed by over a quarter at 3 of 36 sites of Pd and 12 of 55 of Pt."], "caution": "Some of these results are doubtful; see the notes after them.", "values": {"sites": {"Ca": {"Vzz_1e21_V_per_m2": 0.43, "asymmetry": 0.81, "isotope": "43Ca", "quadrupole_coupling_size_MHz": 0.422, "highest_NQR_line_MHz": 0.084}, "Pd": {"Vzz_1e21_V_per_m2": 3.69, "asymmetry": 0.17, "isotope": "105Pd", "quadrupole_coupling_size_MHz": 58.9, "highest_NQR_line_MHz": 17.6}, "Bi": {"Vzz_1e21_V_per_m2": 27.5, "asymmetry": 0.06, "Vzz_axis": "at 76° to its shortest bond (to Pd)", "isotope": "209Bi", "quadrupole_coupling_size_MHz": 281, "highest_NQR_line_MHz": 46.8}}}, "structure": {"cell": {"a": 7.487, "b": 4.769, "c": 8.126}, "sites": [["Ca", "4c", 0.0069, 0.25, 0.2058], ["Pd", "4c", 0.3097, 0.25, 0.921], ["Bi", "4c", 0.1987, 0.25, 0.5932]], "relaxed_in": "r²SCAN", "starting_structure": "a calculated one from the Materials Project"}, "ground_state": {"method": "r²SCAN", "program": "our DFT code", "energy_above_hull_meV_per_atom": 0, "magnetic_order": "none"}, "notes_on_the_results": {"notes": ["Among the atoms of Bi, Vzz lies along 2 different directions.", "By Löwdin's projections, Bi's p orbital along the axis of Vzz holds 1.18 electrons, and the two across it 1.29 each on average. These counts move charge from anions to cations, so they compare only between sites with like neighbours, and to about 0.03 electron. In our tests an imbalance of under 0.2 electron followed the gradient poorly.", "At Ca and Pd, a coarser mesh of k-points may change the gradient by up to a quarter, or by 0.04 × 10²¹ V/m² where it is small.", "Where the asymmetry is near 1, Vzz's sign and axis say little."]}, "run_times": {"this_property": ["Our DFT code, r²SCAN single point with electric field gradients, 2 runs (12 atoms, 800 eV cutoff): 32 s (320 k-points) and 63 s (648 k-points) on 16 vCPUs (AMD EPYC).", "Our DFT code, r²SCAN single point (12 atoms, 320 k-points): 18 s on 16 vCPUs (AMD EPYC).", "Together these used 30 vCPU-minutes."]}}